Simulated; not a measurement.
{"formula": "Zn3Ti2O7", "space_group": "Cmc2_1", "property": "band gap", "method": {"name": "HSE06, without phonons or spin–orbit coupling, but for the values that name the coupling", "program": "dft"}, "notes": ["HSE06's band edges were sought on its k-mesh, at points where the ground state's bands lie at or near their edges, and where its own levels pointed to a narrower gap. So a place that symmetry doesn't fix is usually taken from those bands, and is only rough.", "Coordinates of k are in the reciprocal axes of the conventional cell."], "values": {"band_gap_eV": 4.25, "gap_type": "indirect", "valence_top_at": "near k = (1, 0.43, 0)", "conduction_bottom_at": "Γ", "least_direct_gap_eV": 4.3, "least_direct_gap_at": "near k = (0.33, 0, 0)", "band_gap_with_spin_orbit_eV": 4.24}, "structure": {"cell": {"a": 18.09, "b": 5.168, "c": 5.225}, "sites": [["Zn", "4a", 0, 0.2442, 0], ["Zn", "8b", 0.1991, 0.2717, 0.0772], ["Ti", "8b", 0.1037, 0.2527, 0.5421], ["O", "4a", 0, 0.1319, 0.5875], ["O", "8b", 0.0779, 0.4283, 0.2042], ["O", "8b", 0.1299, 0.0777, 0.8441], ["O", "8b", 0.2046, 0.3588, 0.4567]], "relaxed_in": "r²SCAN", "starting_structure": "a calculated one from the Alexandria database"}, "ground_state": {"method": "r²SCAN", "program": "dft", "energy_above_hull_meV_per_atom": 68, "band_gap_eV": 2.96, "magnetic_order": "none"}, "notes_on_the_results": {"notes": ["The gap with spin–orbit coupling is HSE06's, less the 0.01 eV that the coupling takes from the gap in r²SCAN on this structure."], "on_the_method": {"known_error": "In our tests on 35 oxides of early transition metals to which it gave over 4 eV, HSE06's gap was always wider than the measured one, mostly an edge of absorption, by 1.0 eV on average."}}, "run_times": {"this_property": ["HSE06 single point with band energies (24 atoms, 36 k-points, bands at 8 k-points): 48 s on 16 vCPUs (AMD EPYC).", "r²SCAN+SOC single point with band energies (24 atoms, 36 k-points, with a search for the band edges over many further k-points): 64 s on 16 vCPUs (AMD EPYC).", "Together these used 30 vCPU-minutes.", "Of these, the runs added for a study of the band edges with spin–orbit coupling (methods run: r²SCAN+SOC) used 17 vCPU-minutes.", "A calculation may also rest on runs that weren't added for it."]}}